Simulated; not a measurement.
{"formula": "FeRhCu", "space_group": "P4/nmm", "property": "optical response and colour of a metal", "method": {"name": "r²SCAN", "program": "dft", "known_error": "In our tests on 21 metals, its reflectance near 633 nm missed the measured one by 4 percentage points in the median, but by 19 to 28 in copper, TiN and AuAl₂, and in an earlier test by 38 in VN."}, "notes": ["The spectrum is that of independent particles, without local fields or spin–orbit coupling. The free electrons' damping isn't calculated, but taken as 0.1 eV. The transitions between bands are smeared by 0.1 eV, and their lifetimes, which would smooth peaks and dips, are left out.", "A reflectance is a flat surface's at normal incidence, and the colour is that of its mirror reflection in daylight. They and ε are means over polarisations. The film is free-standing and has that mean ε, and the sunlight is AM1.5G. The sphere is far smaller than the wavelength, and a value for a range is a mean over photon energy.", "r²SCAN puts the filled d bands of Cu too high, so any transitions from them begin too low, in a true metal by some tenths of an eV. These are the figures of the magnetic order that is given, and can change much with that order. The plasma energy and colour can be far off if the moments are false.", "The lowest plasmon is taken as the first energy at which ε₁ rises through zero with an ε₂ under 2, or under 5 if that zero is sharp.", "The remaining notes are on the crystal's structure and ground state.", "r²SCAN puts the magnetic metals Cr, Fe and Co too low in energy beside many of their compounds, so one that has been made can seem unstable, most of all where that element is among its competing phases.", "r²SCAN can give a metal moments that are too large, or that the real one lacks, and can choose the wrong order."], "caution": "The crystal's structure or ground state is in some doubt; see the notes after the results.", "values": {"unscreened_plasma_energy_of_free_electrons_eV": 5.39, "least_unscreened_plasma_energy_over_polarisations_eV": 4.96, "polarisation_of_plasmon_and_onset": "across c", "lowest_plasmon_eV": null, "interband_onset_eV": null, "reflectance_percent": {"450 nm": 59, "550 nm": 62, "633 nm": 67, "650 nm": 67}, "permittivity_at_633_nm": {"ε1": -9.6, "ε2": 29}, "interband_ε2": {"0.5 eV": 35, "0.75 eV": 26, "1 eV": 33, "1.25 eV": 39, "1.5 eV": 42, "2 eV": 27, "3 eV": 16, "5 eV": 6.4}, "plasmonic_quality_−ε1/ε2_at_633_nm": 0.33, "colour_CIELAB": {"L*": 83, "a*": 2, "b*": 3, "C*": 4}, "sunlight_absorbed_by_an_opaque_piece_percent": 35, "daylight_through_a_10_nm_film_percent": 18, "width_of_hyperbolic_range_eV": 0.0, "absorption_of_a_small_sphere_in_water_um2_per_um3": {"400 to 700 nm": 13, "700 to 1350 nm": 3.6}, "mean_interband_ε2_from_800_to_2500_nm": 34}, "structure": {"origin_choice": 2, "cell": {"a": 2.951, "c": 8.697}, "sites": [["Fe", "2c", 0.25, 0.25, 0.0846], ["Rh", "2c", 0.25, 0.25, 0.7508], ["Cu", "2c", 0.25, 0.25, 0.4274]], "relaxed_in": "r²SCAN", "starting_structure": "a calculated one from the Alexandria database"}, "ground_state": {"method": "r²SCAN", "program": "dft", "energy_above_hull_meV_per_atom": 78, "magnetic_order": "ferromagnetic"}, "notes_on_the_results": {"notes": ["The free electrons' plasma energy is 5.39 eV (5.6 across c and 5.0 along c). The plasmon is given for light polarised across c, where the crystal conducts best. That polarisation's ε₁ first rises through zero at 0.94 eV, but with an ε₂ of 38 that is too damped to count as a plasmon. That polarisation has no plasmon up to 24 eV.", "Up to 8 eV, the mean ε₂ of the transitions between bands has a local peak of 42 at 1.5 eV. For light polarised across c, the ε₂ of the transitions between bands is already over 1 at 0.3 eV, the lowest energy that is looked at, so no onset is given.", "At 633 nm, depending on the polarisation, it reflects 69% across c and 61% along c, a contrast of 9 points by the unrounded values.", "The absorption of a small sphere of it in water has no strong, clear peak between 0.5 and 5 eV, but rises to 84 μm² per μm³ by 5 eV. The sphere's plasmon needs ε₁ near −3.5 and a small ε₂.", "From 1.73 eV to 1.95 eV, ε₁ is negative for one polarisation and positive for another, and that is the widest of several such stretches. But to count as hyperbolic it has to be larger in size than ε₂ in both, and no such range is 0.05 eV wide. Within that stretch it comes nearest at 1.84 eV, where ε is −14 + 33i across c and 1.2 + 31i along c.", "The remaining notes are on the crystal's structure and ground state.", "The ground state leaves out spin–orbit coupling, which is strong on Rh, and can change or remove the moments, and with them the order and any gap."]}, "run_times": {"this_property": ["r²SCAN single point with independent-particle optics (6 atoms, 1,152 k-points, 103 bands, k·p interpolation between the k-points, spin-polarised): 2.3 min on 4 vCPUs (AMD EPYC)."]}}